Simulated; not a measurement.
{"formula": "YRhGa4", "space_group": "Pmma", "property": "optical response and colour of a metal", "method": {"name": "r²SCAN", "program": "dft", "known_error": "In our tests on 21 metals, its reflectance near 633 nm missed the measured one by 4 percentage points in the median, but by 19 to 28 in copper, TiN and AuAl₂, and in an earlier test by 38 in VN."}, "notes": ["The spectrum is that of independent particles, without local fields or spin–orbit coupling. The free electrons' damping isn't calculated, but taken as 0.1 eV. The transitions between bands are smeared by 0.1 eV, and their lifetimes, which would smooth peaks and dips, are left out.", "A reflectance is a flat surface's at normal incidence, and the colour is that of its mirror reflection in daylight. They and ε are means over polarisations. The film is free-standing and has that mean ε, and the sunlight is AM1.5G. The sphere is far smaller than the wavelength, and a value for a range is a mean over photon energy.", "The lowest plasmon is taken as the first energy at which ε₁ rises through zero with an ε₂ under 2, or under 5 if that zero is sharp. The strongest peak of energy loss can lie far higher. Over 8 eV ε₁ often grazes zero, so the plasmon can be many eV wide, and another zero could have counted. Its energy hasn't been tested against measurement."], "values": {"unscreened_plasma_energy_of_free_electrons_eV": 3.02, "least_unscreened_plasma_energy_over_polarisations_eV": 2.83, "polarisation_of_plasmon_and_onset": "none, as they are those of the mean ε", "lowest_plasmon_eV": 14.64, "interband_onset_eV": null, "reflectance_percent": {"450 nm": 60, "550 nm": 59, "633 nm": 60, "650 nm": 60}, "permittivity_at_633_nm": {"ε1": 4.9, "ε2": 34}, "interband_ε2": {"0.5 eV": 18, "0.75 eV": 20, "1 eV": 26, "1.25 eV": 33, "1.5 eV": 37, "2 eV": 33, "3 eV": 17, "5 eV": 10}, "colour_CIELAB": {"L*": 81, "a*": 0, "b*": 0, "C*": 0}, "sunlight_absorbed_by_an_opaque_piece_percent": 42, "daylight_through_a_10_nm_film_percent": 14, "width_of_hyperbolic_range_eV": 0.0, "absorption_of_a_small_sphere_in_water_um2_per_um3": {"400 to 700 nm": 10, "700 to 1350 nm": 2.8}, "mean_interband_ε2_from_800_to_2500_nm": 27}, "structure": {"cell": {"a": 7.683, "b": 4.061, "c": 6.802}, "sites": [["Y", "2e", 0.25, 0, 0.3681], ["Rh", "2e", 0.25, 0, 0.7987], ["Ga", "2a", 0, 0, 0], ["Ga", "2f", 0.25, 0.5, 0.05], ["Ga", "4j", 0.0647, 0.5, 0.6763]], "relaxed_in": "r²SCAN", "starting_structure": "a calculated one from the Alexandria database"}, "ground_state": {"method": "r²SCAN", "program": "dft", "energy_above_hull_meV_per_atom": 90, "magnetic_order": "none"}, "notes_on_the_results": {"notes": ["The free electrons' plasma energy is 3.02 eV (3.1 along a, 3.1 along b and 2.8 along c). The mean ε₁ first rises through zero at 0.48 eV, but with an ε₂ of 27 that is too damped to count as a plasmon. The lowest zero that is sharp, or has little loss, is the plasmon at 14.64 eV.", "Up to 8 eV, the mean ε₂ of the transitions between bands has a local peak of 37 at 1.5 eV. It is already over 1 at 0.3 eV, the lowest energy that is looked at, so no onset is given. A clear window, in which it stays under 1 just above the plasmon, is looked for only where the plasmon lies under 5 eV.", "At 633 nm, depending on the polarisation, it reflects 61% along a, 57% along b and 61% along c, a contrast of 4 points.", "The absorption of a small sphere of it in water has no strong, clear peak between 0.5 and 5 eV, but rises to 51 μm² per μm³ by 5 eV. The sphere's plasmon needs ε₁ near −3.5 and a small ε₂.", "From 2.08 eV to 2.63 eV, ε₁ is negative for one polarisation and positive for another, and that is the widest of several such stretches. But to count as hyperbolic it has to be larger in size than ε₂ in both, and no such range is 0.05 eV wide. Within that stretch it comes nearest at 2.41 eV, where ε is −2.4 + 26i along a, 2.6 + 25i along b and −3.7 + 32i along c."]}, "run_times": {"this_property": ["r²SCAN single point with independent-particle optics (12 atoms, 320 k-points, 160-point k-mesh for the optics, 165 bands, k·p interpolation between the k-points): 2.2 min on 4 vCPUs (AMD EPYC)."]}}